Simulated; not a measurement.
{"material": "monolayer PdS₂ on Pt(110)", "family": "contacts to monolayer semiconductors", "design": {"channel": "PdS2", "contact": "Pt", "face": "(110)"}, "system": "monolayer PdS₂ on Pt(110)", "channel": "PdS₂", "contact": "Pt", "contact_structure": "fcc", "contact_face": "(110)", "method": "One unstrained sheet on a slab of the contact, relaxed in r²SCAN+rVV10 by our DFT code, with 0.1 eV of Gaussian smearing, from a structure that the learned potential PET-MAD had chosen and relaxed. The Fermi level and the electrostatic potential are from r²SCAN+rVV10 single points in our DFT code. The work of separation is from r²SCAN+rVV10 single points on the whole and its two parts, in our DFT code. The free sheet's HSE06 band edges, from our DFT code, with corrections for spin–orbit coupling and the k-mesh from r²SCAN+rVV10 in VASP 6.6.1 (our patched build), are placed by the electrostatic potential at the sheet's innermost atoms. The values are the cells' weighted mean. The sheet can shift the work function even of this contact's underside, so that is taken from a single point on each bare slab, with the contact's atoms left in place, in r²SCAN+rVV10 in our DFT code. The change in the vacuum level is counted from that bare underside too, so it includes any change that the sheet makes by moving the contact's top atoms.", "check_against_measurements": {"summary": "Against published spectra of 18 monolayers on clean conductors (such as those of Bruix et al.), hole barriers were 0.20 eV off (root mean square, and 0.64 at worst), and the change from one channel to another 0.13 eV off, while three monolayer transistors' electron barriers (Xing et al. and Liu et al.) were 0.16 to 0.63 eV under the calculated ones. The change from one contact to another is much less sure: in those spectra it was 0.23 eV off, no better than predicting no change (0.20), and in devices, mostly of thicker flakes that were calculated as one sheet, it was 0.34 eV off against 0.42, a gain that rests on one laboratory's series, with only 5 of 14 large calculated changes measured at half their size or more. One more measured contact gave no result, as its relaxation didn't settle. A later comparison, with one spectrum each of MoSSe, WSSe, PtTe₂, phosphorene, arsenene and PbI₂ (such as that of Sakano et al.), was worse: their hole barriers were 0.38 eV off (0.73 for phosphorene), and a change of channel 0.41 eV, against 0.73 for predicting none. Beyond those, only the dichalcogenides of Mo and W, PtSe₂, InSe and GaSe were compared. The other properties, the metallic compounds and most of the other contacts weren't.", "properties": {"electron barrier": {"bar": "missed, with an error of 0.23 eV in a change of contact in spectra, against 0.20 for predicting no change, though it met the bar in devices and, over all the spectra, for a change of channel", "least_change_taken_as_resolved": "0.45 eV"}, "hole barrier": {"bar": "missed, with an error of 0.23 eV in a change of contact in spectra, against 0.20 for predicting no change, though it met the bar in devices and, over all the spectra, for a change of channel", "least_change_taken_as_resolved": "0.45 eV"}}, "failed": {"a barrier's change between two contacts, against spectra": "an error in a change of 0.23 eV, against a bar of 0.40 and 0.20 for predicting no change, though it beat that against devices"}}, "limits": "This is an ideal, clean and static contact to an undoped sheet, unlike a metal that is evaporated straight onto one. The free sheet's edges are moved rigidly, which leaves out the contact's screening of the gap and the mixing of their states. Barriers read from transistors can be far lower. Only pure Fe, Co and Ni have spin, and no charge density wave is looked for, though a contact's free top layer can relax into one. A thin slab's work function and the change in its vacuum level swing with its thickness, and the sheet can settle differently on each slab. Here the two slabs' changes are 0.14 eV apart (2.6% of the work function).", "caution": "Some of these results are doubtful; see the notes after them.", "definitions": "The electron barrier is the sheet's conduction edge less the Fermi level, and the hole barrier the Fermi level less its valence edge. The spacing is between the two facing planes of atoms. The work of separation parts the two without letting either relax.", "free_sheet": {"structure": "pentagonal", "lattice_A": [5.407, 5.526], "ionisation_energy_eV": 6.224, "electron_affinity_eV": 3.987}, "values": {"electron_barrier_eV": 0.858, "hole_barrier_eV": 1.379, "work_function_of_slab_underside_eV": 5.372, "vacuum_level_change_on_adding_sheet_eV": -0.407, "rigid_work_of_separation_J_per_m2": 2.073, "spacing_between_outer_planes_A": 2.038}, "cells": [{"contact_thickness": "6 planes", "contact_strains": [0.0363, -0.0375], "area_A2": 119.52, "weight": 0.5, "values": {"electron_barrier_eV": 0.87, "hole_barrier_eV": 1.367, "work_function_of_slab_underside_eV": 5.454, "vacuum_level_change_on_adding_sheet_eV": -0.476, "rigid_work_of_separation_J_per_m2": 2.155, "spacing_between_outer_planes_A": 2.029}, "largest_force_eV_per_A": 0.013, "structure_from_learned_potential": {"cell_A": [[0.0, 11.052, 0.0], [-10.814, -5.526, 0.0], [0.0, 0.0, 24.56]], "symbols": ["S", "S", "Pd", "Pd", "S", "S", "S", "S", "Pd", "Pd", "S", "S", "S", "S", "Pd", "Pd", "S", "S", "S", "S", "Pd", "Pd", "S", "S", "Pt", "Pt", "Pt", "Pt", "Pt", "Pt", "Pt", "Pt", "Pt", "Pt", "Pt", "Pt", "Pt", "Pt", "Pt", "Pt", "Pt", "Pt", "Pt", "Pt", "Pt", "Pt", "Pt", "Pt", "Pt", "Pt", "Pt", "Pt", "Pt", "Pt", "Pt", "Pt", "Pt", "Pt", "Pt", "Pt", "Pt", "Pt", "Pt", "Pt", "Pt", "Pt", "Pt", "Pt", "Pt", "Pt", "Pt", "Pt", "Pt", "Pt", "Pt", "Pt", "Pt", "Pt", "Pt", "Pt", "Pt", "Pt", "Pt", "Pt", "Pt", "Pt", "Pt", "Pt", "Pt", "Pt"], "positions_A": [[-7.669, 7.38, 17.494], [-6.104, 10.194, 17.294], [-5.548, 8.013, 16.758], [-2.735, 10.728, 16.86], [-4.814, 11.298, 16.032], [-3.388, 8.623, 16.138], [-7.611, 12.847, 16.977], [-6.022, 15.59, 17.25], [-5.492, 13.487, 16.305], [-2.787, 16.246, 16.407], [-5.035, 16.959, 16.011], [-3.256, 14.04, 15.813], [-2.284, 7.282, 17.314], [-0.631, 10.058, 17.488], [-0.185, 7.958, 16.593], [2.617, 10.753, 16.777], [0.442, 11.314, 16.148], [1.924, 8.701, 16.063], [-2.188, 12.866, 17.56], [-0.679, 15.64, 17.203], [-0.14, 13.463, 16.622], [2.641, 16.25, 16.314], [0.369, 16.839, 15.806], [2.08, 14.007, 15.984], [0.008, 0.003, 13.947], [-1.994, 2.085, 14.092], [-4.967, -0.448, 13.897], [-7.976, -2.997, 13.903], [-1.111, 6.515, 14.107], [-3.996, 4.041, 13.931], [-6.912, 1.497, 13.938], [-9.912, -0.944, 13.94], [-2.995, 8.549, 13.926], [-5.884, 6.022, 13.926], [-8.804, 3.474, 13.871], [-8.342, 5.779, 12.588], [-10.412, -3.242, 12.61], [-2.425, -0.218, 12.64], [-5.456, 8.307, 12.602], [-9.369, 1.256, 12.546], [-1.497, 4.288, 12.586], [-4.403, 1.77, 12.559], [-7.4, -0.739, 12.58], [-0.526, 8.769, 12.636], [-3.407, 6.287, 12.579], [-6.385, 3.75, 12.581], [-5.898, 6.028, 11.2], [-7.865, -3.014, 11.2], [-10.814, -5.526, 11.2], [-2.949, 8.54, 11.2], [-6.882, 1.507, 11.2], [-9.831, -1.005, 11.2], [-1.966, 2.01, 11.2], [-4.915, -0.502, 11.2], [-8.848, 3.517, 11.2], [-0.983, 6.531, 11.2], [-3.932, 4.019, 11.2], [-3.441, 6.28, 9.723], [-5.407, -2.763, 9.723], [-8.356, 5.777, 9.723], [-0.492, 8.792, 9.723], [-4.424, 1.758, 9.723], [-7.373, -0.754, 9.723], [-10.322, -3.265, 9.723], [-2.458, -0.251, 9.723], [-6.39, 3.768, 9.723], [-9.339, 1.256, 9.723], [-1.475, 4.27, 9.723], [-0.983, 6.531, 8.244], [-2.949, 8.54, 8.244], [-5.898, 6.028, 8.244], [-8.848, 3.517, 8.244], [-1.966, 2.01, 8.244], [-4.915, -0.502, 8.244], [-7.865, -3.014, 8.244], [0.0, 0.0, 8.244], [-3.932, 4.019, 8.244], [-6.882, 1.507, 8.244], [-9.831, -1.005, 8.244], [-9.339, 1.256, 7.0], [-0.492, 8.792, 7.0], [-3.441, 6.28, 7.0], [-6.39, 3.768, 7.0], [-10.322, -3.265, 7.0], [-2.458, -0.251, 7.0], [-5.407, -2.763, 7.0], [-8.356, 5.777, 7.0], [-1.475, 4.27, 7.0], [-4.424, 1.758, 7.0], [-7.373, -0.754, 7.0]]}, "structure_after_dft": {"cell_A": [[0.0, 11.052, 0.0], [-10.814, -5.526, 0.0], [0.0, 0.0, 24.56]], "symbols": ["S", "S", "Pd", "Pd", "S", "S", "S", "S", "Pd", "Pd", "S", "S", "S", "S", "Pd", "Pd", "S", "S", "S", "S", "Pd", "Pd", "S", "S", "Pt", "Pt", "Pt", "Pt", "Pt", "Pt", "Pt", "Pt", "Pt", "Pt", "Pt", "Pt", "Pt", "Pt", "Pt", "Pt", "Pt", "Pt", "Pt", "Pt", "Pt", "Pt", "Pt", "Pt", "Pt", "Pt", "Pt", "Pt", "Pt", "Pt", "Pt", "Pt", "Pt", "Pt", "Pt", "Pt", "Pt", "Pt", "Pt", "Pt", "Pt", "Pt", "Pt", "Pt", "Pt", "Pt", "Pt", "Pt", "Pt", "Pt", "Pt", "Pt", "Pt", "Pt", "Pt", "Pt", "Pt", "Pt", "Pt", "Pt", "Pt", "Pt", "Pt", "Pt", "Pt", "Pt"], "positions_A": [[-7.651, 7.393, 17.418], [-6.072, 10.202, 17.255], [-5.53, 8.031, 16.673], [-2.697, 10.738, 16.776], [-4.785, 11.305, 15.975], [-3.351, 8.627, 16.082], [-7.595, 12.867, 16.957], [-5.997, 15.61, 17.214], [-5.473, 13.501, 16.273], [-2.764, 16.28, 16.378], [-5.016, 16.978, 15.963], [-3.245, 14.08, 15.749], [-2.274, 7.305, 17.306], [-0.592, 10.084, 17.445], [-0.153, 7.973, 16.563], [2.648, 10.773, 16.674], [0.459, 11.334, 16.061], [1.946, 8.712, 16.007], [-2.103, 12.81, 17.596], [-0.67, 15.639, 17.173], [-0.114, 13.479, 16.572], [2.66, 16.283, 16.294], [0.376, 16.852, 15.755], [2.102, 14.045, 15.92], [0.015, 0.01, 13.9], [-2.03, 2.088, 14.027], [-4.951, -0.447, 13.87], [-7.953, -3.004, 13.867], [-1.079, 6.515, 14.064], [-3.982, 4.013, 13.859], [-6.872, 1.497, 13.892], [-9.92, -0.952, 13.907], [-2.972, 8.547, 13.89], [-5.854, 6.018, 13.899], [-8.778, 3.449, 13.834], [-8.347, 5.778, 12.58], [-10.398, -3.248, 12.578], [-2.42, -0.226, 12.61], [-5.435, 8.298, 12.581], [-9.376, 1.248, 12.514], [-1.495, 4.291, 12.552], [-4.402, 1.759, 12.514], [-7.406, -0.749, 12.564], [-0.503, 8.77, 12.606], [-3.408, 6.29, 12.558], [-6.378, 3.763, 12.545], [-5.898, 6.028, 11.166], [-7.865, -3.014, 11.166], [-10.814, -5.526, 11.166], [-2.949, 8.54, 11.166], [-6.882, 1.507, 11.166], [-9.831, -1.005, 11.166], [-1.966, 2.01, 11.166], [-4.915, -0.502, 11.166], [-8.848, 3.517, 11.166], [-0.983, 6.531, 11.166], [-3.932, 4.019, 11.166], [-3.441, 6.28, 9.764], [-5.407, -2.763, 9.764], [-8.356, 5.777, 9.764], [-0.492, 8.792, 9.764], [-4.424, 1.758, 9.764], [-7.373, -0.754, 9.764], [-10.322, -3.265, 9.764], [-2.458, -0.251, 9.764], [-6.39, 3.768, 9.764], [-9.339, 1.256, 9.764], [-1.475, 4.27, 9.764], [-0.983, 6.531, 8.288], [-2.949, 8.54, 8.288], [-5.898, 6.028, 8.288], [-8.848, 3.517, 8.288], [-1.966, 2.01, 8.288], [-4.915, -0.502, 8.288], [-7.865, -3.014, 8.288], [0.0, 0.0, 8.288], [-3.932, 4.019, 8.288], [-6.882, 1.507, 8.288], [-9.831, -1.005, 8.288], [-9.339, 1.256, 7.069], [-0.492, 8.792, 7.069], [-3.441, 6.28, 7.069], [-6.39, 3.768, 7.069], [-10.322, -3.265, 7.069], [-2.458, -0.251, 7.069], [-5.407, -2.763, 7.069], [-8.356, 5.777, 7.069], [-1.475, 4.27, 7.069], [-4.424, 1.758, 7.069], [-7.373, -0.754, 7.069]]}}, {"contact_thickness": "7 planes", "contact_strains": [0.0363, -0.0375], "area_A2": 119.52, "weight": 0.5, "values": {"electron_barrier_eV": 0.845, "hole_barrier_eV": 1.392, "work_function_of_slab_underside_eV": 5.29, "vacuum_level_change_on_adding_sheet_eV": -0.338, "rigid_work_of_separation_J_per_m2": 1.991, "spacing_between_outer_planes_A": 2.047}, "largest_force_eV_per_A": 0.039, "structure_from_learned_potential": {"cell_A": [[0.0, 11.052, 0.0], [-10.814, -5.526, 0.0], [0.0, 0.0, 25.966]], "symbols": ["S", "S", "Pd", "Pd", "S", "S", "S", "S", "Pd", "Pd", "S", "S", "S", "S", "Pd", "Pd", "S", "S", "S", "S", "Pd", "Pd", "S", "S", "Pt", "Pt", "Pt", "Pt", "Pt", "Pt", "Pt", "Pt", "Pt", "Pt", "Pt", "Pt", "Pt", "Pt", "Pt", "Pt", "Pt", "Pt", "Pt", "Pt", "Pt", "Pt", "Pt", "Pt", "Pt", "Pt", "Pt", "Pt", "Pt", "Pt", "Pt", "Pt", "Pt", "Pt", "Pt", "Pt", "Pt", "Pt", "Pt", "Pt", "Pt", "Pt", "Pt", "Pt", "Pt", "Pt", "Pt", "Pt", "Pt", "Pt", "Pt", "Pt", "Pt", "Pt", "Pt", "Pt", "Pt", "Pt", "Pt", "Pt", "Pt", "Pt", "Pt", "Pt", "Pt", "Pt", "Pt", "Pt", "Pt", "Pt", "Pt", "Pt", "Pt", "Pt", "Pt", "Pt", "Pt"], "positions_A": [[-5.138, 10.358, 18.966], [-3.624, 13.129, 18.613], [-3.086, 10.951, 18.032], [-0.305, 13.736, 17.74], [-2.57, 14.329, 17.22], [-0.863, 11.493, 17.402], [-5.228, 15.823, 18.724], [-3.577, 18.6, 18.901], [-3.129, 16.499, 18.006], [-0.326, 19.291, 18.194], [-2.5, 19.854, 17.566], [-1.019, 17.238, 17.476], [0.201, 10.391, 18.911], [1.766, 13.206, 18.713], [2.322, 11.026, 18.176], [5.132, 13.744, 18.272], [3.05, 14.31, 17.447], [4.479, 11.639, 17.552], [0.254, 15.862, 18.404], [1.849, 18.603, 18.664], [2.375, 16.499, 17.723], [5.081, 19.26, 17.818], [2.834, 19.973, 17.425], [4.608, 17.053, 17.223], [-0.101, 0.012, 15.315], [-2.039, 2.057, 15.354], [-4.918, -0.43, 15.521], [-7.914, -2.965, 15.304], [-0.933, 6.49, 15.278], [-4.049, 4.008, 15.514], [-6.937, 1.534, 15.335], [-9.852, -1.014, 15.332], [-2.934, 8.54, 15.358], [-5.94, 6.041, 15.333], [-8.835, 3.511, 15.337], [-8.408, 5.795, 14.037], [-10.352, -3.253, 14.017], [-2.551, -0.228, 14.045], [-5.369, 8.33, 14.079], [-9.329, 1.239, 14.015], [-1.507, 4.268, 13.988], [-4.446, 1.775, 14.028], [-7.342, -0.742, 14.0], [-0.474, 8.792, 14.022], [-3.475, 6.257, 14.071], [-6.352, 3.779, 14.015], [-5.898, 6.028, 12.595], [-7.865, -3.014, 12.595], [-10.814, -5.526, 12.595], [-2.949, 8.54, 12.595], [-6.882, 1.507, 12.595], [-9.831, -1.005, 12.595], [-1.966, 2.01, 12.595], [-4.915, -0.502, 12.595], [-8.848, 3.517, 12.595], [-0.983, 6.531, 12.595], [-3.932, 4.019, 12.595], [-3.441, 6.28, 11.162], [-5.407, -2.763, 11.162], [-8.356, 5.777, 11.162], [-0.492, 8.792, 11.162], [-4.424, 1.758, 11.162], [-7.373, -0.754, 11.162], [-10.322, -3.265, 11.162], [-2.458, -0.251, 11.162], [-6.39, 3.768, 11.162], [-9.339, 1.256, 11.162], [-1.475, 4.27, 11.162], [-0.983, 6.531, 9.734], [-2.949, 8.54, 9.734], [-5.898, 6.028, 9.734], [-8.848, 3.517, 9.734], [-1.966, 2.01, 9.734], [-4.915, -0.502, 9.734], [-7.865, -3.014, 9.734], [0.0, 0.0, 9.734], [-3.932, 4.019, 9.734], [-6.882, 1.507, 9.734], [-9.831, -1.005, 9.734], [-9.339, 1.256, 8.241], [-0.492, 8.792, 8.241], [-3.441, 6.28, 8.241], [-6.39, 3.768, 8.241], [-10.322, -3.265, 8.241], [-2.458, -0.251, 8.241], [-5.407, -2.763, 8.241], [-8.356, 5.777, 8.241], [-1.475, 4.27, 8.241], [-4.424, 1.758, 8.241], [-7.373, -0.754, 8.241], [-6.882, 1.507, 7.0], [-8.848, 3.517, 7.0], [-0.983, 6.531, 7.0], [-3.932, 4.019, 7.0], [-7.865, -3.014, 7.0], [-10.814, -5.526, 7.0], [-2.949, 8.54, 7.0], [-5.898, 6.028, 7.0], [-9.831, -1.005, 7.0], [-1.966, 2.01, 7.0], [-4.915, -0.502, 7.0]]}, "structure_after_dft": {"cell_A": [[0.0, 11.052, 0.0], [-10.814, -5.526, 0.0], [0.0, 0.0, 25.966]], "symbols": ["S", "S", "Pd", "Pd", "S", "S", "S", "S", "Pd", "Pd", "S", "S", "S", "S", "Pd", "Pd", "S", "S", "S", "S", "Pd", "Pd", "S", "S", "Pt", "Pt", "Pt", "Pt", "Pt", "Pt", "Pt", "Pt", "Pt", "Pt", "Pt", "Pt", "Pt", "Pt", "Pt", "Pt", "Pt", "Pt", "Pt", "Pt", "Pt", "Pt", "Pt", "Pt", "Pt", "Pt", "Pt", "Pt", "Pt", "Pt", "Pt", "Pt", "Pt", "Pt", "Pt", "Pt", "Pt", "Pt", "Pt", "Pt", "Pt", "Pt", "Pt", "Pt", "Pt", "Pt", "Pt", "Pt", "Pt", "Pt", "Pt", "Pt", "Pt", "Pt", "Pt", "Pt", "Pt", "Pt", "Pt", "Pt", "Pt", "Pt", "Pt", "Pt", "Pt", "Pt", "Pt", "Pt", "Pt", "Pt", "Pt", "Pt", "Pt", "Pt", "Pt", "Pt", "Pt"], "positions_A": [[-5.107, 10.285, 18.958], [-3.651, 13.086, 18.574], [-3.092, 10.926, 17.971], [-0.327, 13.726, 17.738], [-2.595, 14.308, 17.173], [-0.864, 11.488, 17.342], [-5.245, 15.794, 18.716], [-3.572, 18.58, 18.864], [-3.126, 16.471, 17.984], [-0.326, 19.268, 18.101], [-2.511, 19.831, 17.483], [-1.024, 17.207, 17.424], [0.191, 10.359, 18.845], [1.757, 13.166, 18.674], [2.311, 10.998, 18.09], [5.134, 13.711, 18.199], [3.046, 14.271, 17.395], [4.49, 11.597, 17.495], [0.237, 15.84, 18.396], [1.844, 18.572, 18.63], [2.358, 16.46, 17.697], [5.062, 19.239, 17.794], [2.821, 19.943, 17.377], [4.588, 17.035, 17.152], [-0.081, 0.003, 15.276], [-2.033, 2.058, 15.307], [-4.937, -0.418, 15.444], [-7.898, -2.962, 15.267], [-0.906, 6.458, 15.246], [-3.994, 4.012, 15.43], [-6.91, 1.529, 15.271], [-9.803, -1.006, 15.263], [-2.917, 8.544, 15.298], [-5.921, 6.036, 15.292], [-8.809, 3.516, 15.295], [-8.388, 5.79, 14.002], [-10.357, -3.266, 13.994], [-2.537, -0.234, 14.006], [-5.37, 8.323, 14.046], [-9.316, 1.255, 13.97], [-1.506, 4.262, 13.938], [-4.441, 1.778, 13.973], [-7.333, -0.744, 13.949], [-0.484, 8.787, 14.007], [-3.455, 6.264, 14.024], [-6.363, 3.782, 13.979], [-5.898, 6.028, 12.571], [-7.865, -3.014, 12.571], [-10.814, -5.526, 12.571], [-2.949, 8.54, 12.571], [-6.882, 1.507, 12.571], [-9.831, -1.005, 12.571], [-1.966, 2.01, 12.571], [-4.915, -0.502, 12.571], [-8.848, 3.517, 12.571], [-0.983, 6.531, 12.571], [-3.932, 4.019, 12.571], [-3.441, 6.28, 11.159], [-5.407, -2.763, 11.159], [-8.356, 5.777, 11.159], [-0.492, 8.792, 11.159], [-4.424, 1.758, 11.159], [-7.373, -0.754, 11.159], [-10.322, -3.265, 11.159], [-2.458, -0.251, 11.159], [-6.39, 3.768, 11.159], [-9.339, 1.256, 11.159], [-1.475, 4.27, 11.159], [-0.983, 6.531, 9.776], [-2.949, 8.54, 9.776], [-5.898, 6.028, 9.776], [-8.848, 3.517, 9.776], [-1.966, 2.01, 9.776], [-4.915, -0.502, 9.776], [-7.865, -3.014, 9.776], [0.0, 0.0, 9.776], [-3.932, 4.019, 9.776], [-6.882, 1.507, 9.776], [-9.831, -1.005, 9.776], [-9.339, 1.256, 8.299], [-0.492, 8.792, 8.299], [-3.441, 6.28, 8.299], [-6.39, 3.768, 8.299], [-10.322, -3.265, 8.299], [-2.458, -0.251, 8.299], [-5.407, -2.763, 8.299], [-8.356, 5.777, 8.299], [-1.475, 4.27, 8.299], [-4.424, 1.758, 8.299], [-7.373, -0.754, 8.299], [-6.882, 1.507, 7.067], [-8.848, 3.517, 7.067], [-0.983, 6.531, 7.067], [-3.932, 4.019, 7.067], [-7.865, -3.014, 7.067], [-10.814, -5.526, 7.067], [-2.949, 8.54, 7.067], [-5.898, 6.028, 7.067], [-9.831, -1.005, 7.067], [-1.966, 2.01, 7.067], [-4.915, -0.502, 7.067]]}}], "notes_on_the_results": {"notes": ["a bond in the sheet has changed by over 10%, so the barriers only say where the free sheet's edges would lie"]}, "run_times": ["starting structure from the learned potential PET-MAD, 2 runs (90 to 101 atoms): 59 to 70 s each on 16 vCPUs (AMD EPYC, Intel Xeon).", "r²SCAN+rVV10 relaxation in our DFT code (90 atoms): 860 s on 16 vCPUs (AMD EPYC).", "r²SCAN+rVV10 single point in our DFT code, 2 runs (90 to 101 atoms): 127 to 179 s each on 60 vCPUs (AMD EPYC).", "r²SCAN+rVV10 single points on the whole and its two parts in our DFT code (90 atoms): 346 s on 16 vCPUs (AMD EPYC).", "r²SCAN+rVV10 relaxation in our DFT code (101 atoms): 723 s on 60 vCPUs (AMD EPYC).", "r²SCAN+rVV10 single points on the whole and its two parts in our DFT code (101 atoms): 127 s on 60 vCPUs (AMD EPYC).", "single point in r²SCAN+rVV10, in our DFT code, 2 runs (66 to 77 atoms): 172 to 580 s each on 16 vCPUs (AMD EPYC, Intel Xeon)."]}